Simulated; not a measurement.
{"material": "Al0.75Sc0.25N with Ga on 33.3% of the cation sites, stress-free", "series": ["Wurtzites with 16 Ga on cation sites, in a cell of 48 formula units, stress-free: the host changes", "Al0.75Sc0.25N with n Ga on cation sites, in a cell of 48 formula units, stress-free: the number n changes"], "method": "Plane-wave PAW DFT in our DFT code, with static nuclei, in a neutral periodic cell of 48 formula units, Al20Ga16Sc12N48. Structures were searched with the learned potential PET-MAD, which also proposed the steps, and relaxed on r²SCAN+rVV10's forces at the k-point (¼, ¼, ¼). Values in r²SCAN, PBEsol and LDA are each relaxed again in that functional, on its own lattice, and HSE06's are single points on the r²SCAN+rVV10 structures. Energies, gaps and charges are taken on four k-points that include Γ, after a search for lower electronic states, which also tries spin in the main method, and in the others if the gap is narrow. A gap is between the last filled and the first empty level there, a defect's included. The smooth cutoff is centred at 570 eV, or 510 eV in HSE06. The cell's size and c/a are free, and it keeps its hexagonal shape. The cations are in one fixed quasi-random arrangement. Coordinations are Hoppe's effective ones, with their weighted bond lengths. The dopants' and vacancies' sites aren't searched again in the reversed state, so it can differ in energy. Uniform reversal is a climbing elastic band on which the columns of atoms along c are held in step. The atoms are otherwise free. A barrier is its top over the starting state. That top wasn't tested for a second unstable direction, so a lower way may lie beside it. The polarisation is half the charge that a reversal moves along c, by Berry phases. Those phases, and the images' and the reversed state's energies, are at (¼, ¼, ¼). The steepest slope is the field along c at which the band's own path would run downhill throughout. Nothing is relaxed in a field, so it only estimates the intrinsic coercive field. Real films switch by nuclei and moving walls, at lower fields. The free path holds no atoms, and its barrier depends on the cell's size. It was searched with PET-MAD, on which its way between the saddles rests. The other methods have only the saddle that is highest in the main one.", "known_errors": ["The checks against measurements give mean differences, for r²SCAN+rVV10 unless another method is named. Our marks were set beforehand. A value's is in brackets, and changes between compositions or stresses have to be within 50% of their size, with 80% going the right way.", "The polarisation, against the remanent one of AlScN, AlBN, AlYN, AlGdN, GaScN and ZnMgO films: 7% off on 15 values (mark 10%); the changes are 37% off; 6 of 6 go the right way. This met our marks.", "The steepest slope of a uniform reversal's energy against its polarisation, in stress-free cells, against alloy films' coercive fields: 4.0 times as large on 9 values (mark 50%). This missed our marks. In clamped AlScN it's 6 times. Films switch by nuclei and moving walls.", "That slope's relative changes, against those of coercive fields: the changes are 39% off; 12 of 14 go the right way. This met our marks.", "Barriers have no measured values. Other dopants weren't checked, nor the effects of vacancies.", "VASP's r²SCAN+rVV10 differs by 1% on 6 barriers (of 228 meV per formula unit on average).", "In undoped crystals, on 24 barriers (of 409 meV per formula unit on average), the differences from the RPA are 3% for r²SCAN+rVV10, 4% for r²SCAN, 8% for PBEsol, 4% for LDA and 2% for HSE06.", "The free path is searched twice, the second time harder, and the lower sound one is kept. ", "Our DFT code warns that the Berry phases' mesh is coarse, but 2×2×4 k-points changed 7 polarisations by 0.2% at most.", "Another quasi-random arrangement of the dopants changed 12 uniform barriers by 4% on average, and 19 meV per formula unit at most."], "starting_state": {"r²SCAN+rVV10": {"a_A": 3.238, "c_A": 5.097, "c_over_a": 1.574, "mean_u": 0.3866, "least_and_most_buckling_of_a_column_A": [0.39, 0.67], "volume_per_cation_site_A3": 23.14, "by_element": {"Al": {"coordination": 4.0, "bond_A": 1.901, "bader_charge_e": 2.49}, "Ga": {"coordination": 4.0, "bond_A": 1.956, "bader_charge_e": 1.65}, "Sc": {"coordination": 4.0, "bond_A": 2.073, "bader_charge_e": 1.89}, "N": {"coordination": 3.8, "bond_A": 1.949, "bader_charge_e": -2.06}}}, "gap_eV": {"r²SCAN+rVV10": 3.66, "HSE06": 4.45}}, "uniform_reversal": {"by the layered hexagonal structure": {"motion": "Each buckled layer flattens, and buckles the other way.", "barrier_meV_per_formula_unit": {"r²SCAN+rVV10": 202.9, "r²SCAN": 214.1, "PBEsol": 171.5, "LDA": 169.0, "HSE06": 205.4}, "polarisation_uC_per_cm2": {"r²SCAN+rVV10": 120.3, "r²SCAN": 120.3, "PBEsol": 120.0, "LDA": 121.7}, "steepest_slope_as_a_field_there_and_back_MV_per_cm": {"r²SCAN+rVV10": [23.2, 22.9], "r²SCAN": [24.4, 24.0], "PBEsol": [19.8, 19.7], "LDA": [20.0, 19.8]}, "reversed_state's_energy_meV_per_formula_unit": {"r²SCAN+rVV10": 3.6, "r²SCAN": 3.5, "PBEsol": 3.0, "LDA": 3.2}, "r²SCAN+rVV10": {"anions'_mean_travel_against_the_cations_A": 1.158, "effective_charge_of_an_anion_over_that_travel_e": -3.0, "images": {"charge_switched_uC_per_cm2": [0.0, 7.1, 16.9, 30.5, 50.9, 80.7, 122.3, 163.4, 191.2, 210.2, 223.8, 233.6, 240.5], "energy_meV_per_formula_unit": [0.0, 10.4, 39.9, 85.3, 140.7, 186.8, 202.7, 184.7, 139.2, 87.7, 43.1, 13.7, 3.6], "largest_force_left_eV_per_A": 0.03}}, "top": {"r²SCAN+rVV10": {"a_A": 3.404, "c_A": 4.386, "c_over_a": 1.288, "mean_u": 0.5018, "least_and_most_buckling_of_a_column_A": [-0.01, 0.0], "volume_per_cation_site_A3": 22.01, "by_element": {"Al": {"coordination": 4.4, "bond_A": 1.965, "bader_charge_e": 2.51}, "Ga": {"coordination": 4.3, "bond_A": 1.998, "bader_charge_e": 1.7}, "Sc": {"coordination": 4.8, "bond_A": 2.113, "bader_charge_e": 1.89}, "N": {"coordination": 4.4, "bond_A": 2.008, "bader_charge_e": -2.08}}}, "gap_eV": {"r²SCAN+rVV10": 2.41, "HSE06": 3.27}}}}, "lowest_free_path_found": {"search": "PET-MAD relaxed 10 paths, towards 1 reversed state. The one that was kept, by its r²SCAN+rVV10 top, began as the route by the layered hexagonal structure, taken by single columns. It has 17 high summits in PET-MAD, of which r²SCAN+rVV10 refined 1.", "barrier_meV_per_formula_unit": {"r²SCAN+rVV10": 84.4, "r²SCAN": 81.9, "PBEsol": 79.8, "LDA": 82.6, "HSE06": 80.2}, "r²SCAN+rVV10": {"barrier_eV_per_cell": 4.05, "barrier_over_the_lowest_uniform_one": 0.42, "columns_at_the_top": {"under a fifth of the way": 7, "on their way": 1, "over four fifths of the way": 16}}, "top": {"r²SCAN+rVV10": {"a_A": 3.263, "c_A": 5.076, "c_over_a": 1.556, "mean_u": 0.5413, "least_and_most_buckling_of_a_column_A": [-0.66, 0.6], "volume_per_cation_site_A3": 23.41, "by_element": {"Al": {"coordination": 3.9, "bond_A": 1.896, "bader_charge_e": 2.49}, "Ga": {"coordination": 3.9, "bond_A": 1.947, "bader_charge_e": 1.66}, "Sc": {"coordination": 4.0, "bond_A": 2.083, "bader_charge_e": 1.9}, "N": {"coordination": 3.8, "bond_A": 1.946, "bader_charge_e": -2.06}}}, "gap_eV": {"r²SCAN+rVV10": 3.05, "HSE06": 3.83}}}, "changes": {"from": "AlN with Sc on 25% of the cation sites, stress-free", "the barrier to uniform reversal by the layered hexagonal structure, in meV per formula unit": {"r²SCAN+rVV10": 85.5, "r²SCAN": 87.3, "PBEsol": 86.1, "LDA": 89.2, "HSE06": 90.1, "methods_agree_on_the_sign": "yes"}, "the barrier on the lowest free path found, in meV per formula unit": {"r²SCAN+rVV10": 9.2, "r²SCAN": 8.7, "PBEsol": 8.4, "LDA": 9.2, "HSE06": 7.9, "methods_agree_on_the_sign": "yes"}, "the polarisation that reverses by the layered hexagonal structure, in μC/cm²": {"r²SCAN+rVV10": 3.4, "r²SCAN": 3.0, "PBEsol": 4.4, "LDA": 5.1, "methods_agree_on_the_sign": "yes"}}, "r²SCAN+rVV10_structure_at_the_top_by_the_layered_hexagonal_structure": {"cell_A": [[10.212, 0.0, 0.0], [0.0, 11.792, 0.0], [0.0, 0.0, 8.772]], "fractional_positions": {"Al": "0.9982 0.0033 0.9666; 0.9999 0.1631 0.2231; 0.1639 0.4140 0.2185; 0.9977 0.0004 0.4750; 0.9949 0.1664 0.7188; 0.9988 0.5001 0.9747; 0.1591 0.9207 0.2243; 0.9968 0.5011 0.4665; 0.1602 0.7536 0.4710; 0.1590 0.9194 0.7172; 0.3281 0.1710 0.2216; 0.4987 0.4132 0.2245; 0.3314 0.4978 0.9739; 0.5039 0.7458 0.9650; 0.5050 0.7513 0.4768; 0.5046 0.9147 0.7215; 0.6704 0.1630 0.2244; 0.8361 0.7498 0.9683; 0.6706 0.5001 0.4694; 0.8396 0.9170 0.7208", "Ga": "0.1583 0.2530 0.9734; 0.1571 0.2512 0.4679; 0.1570 0.4165 0.7223; 0.0019 0.6685 0.2212; 0.9961 0.6664 0.7196; 0.5046 0.2486 0.4698; 0.5012 0.9199 0.2201; 0.8378 0.2504 0.9737; 0.6723 0.9963 0.4730; 0.8342 0.2488 0.4694; 0.6735 0.1624 0.7219; 0.8371 0.4166 0.7191; 0.6693 0.5040 0.9737; 0.8412 0.9192 0.2207; 0.8367 0.7515 0.4715; 0.6754 0.6703 0.7188", "Sc": "0.1565 0.7515 0.9705; 0.3299 0.9970 0.9716; 0.5046 0.2514 0.9792; 0.3336 0.9960 0.4697; 0.3266 0.1708 0.7193; 0.5076 0.4177 0.7214; 0.3338 0.6681 0.2216; 0.3273 0.4943 0.4689; 0.3323 0.6698 0.7201; 0.6743 0.9942 0.9715; 0.8337 0.4119 0.2224; 0.6699 0.6695 0.2227", "N": "0.0023 0.0040 0.2234; 0.1602 0.2487 0.2215; 0.9978 0.1609 0.4729; 0.1497 0.4138 0.4615; 0.9996 0.0043 0.7200; 0.1476 0.2547 0.7219; 0.9976 0.1639 0.9710; 0.1628 0.4209 0.9812; 0.0081 0.5041 0.2212; 0.1603 0.7604 0.2267; 0.0017 0.6640 0.4712; 0.1525 0.9141 0.4716; 0.9988 0.5020 0.7216; 0.1554 0.7586 0.7165; 0.9866 0.6581 0.9714; 0.1523 0.9234 0.9717; 0.3281 0.0027 0.2231; 0.5002 0.2470 0.2247; 0.3300 0.1753 0.4656; 0.5107 0.4145 0.4691; 0.3306 0.9903 0.7203; 0.5113 0.2431 0.7245; 0.3235 0.1729 0.9776; 0.5001 0.4270 0.9778; 0.3320 0.4867 0.2194; 0.5011 0.7601 0.2245; 0.3320 0.6769 0.4724; 0.5110 0.9109 0.4820; 0.3231 0.4930 0.7260; 0.5111 0.7530 0.7191; 0.3411 0.6619 0.9716; 0.5011 0.9036 0.9614; 0.6699 0.9989 0.2252; 0.8366 0.2367 0.2266; 0.6683 0.1632 0.4627; 0.8348 0.4195 0.4725; 0.6722 0.9964 0.7213; 0.8351 0.2487 0.7184; 0.6792 0.1676 0.9857; 0.8369 0.4173 0.9703; 0.6562 0.4942 0.2303; 0.8438 0.7574 0.2161; 0.6677 0.6659 0.4726; 0.8397 0.9171 0.4806; 0.6796 0.5069 0.7151; 0.8366 0.7552 0.7255; 0.6700 0.6707 0.9707; 0.8494 0.9101 0.9624"}}, "run_times": ["one route's r²SCAN+rVV10 relaxations and elastic bands in our DFT code, with starts and steps from PET-MAD (96 atoms): 956 s on 8 vCPUs (Intel Xeon).", "a search for paths with PET-MAD, and its r²SCAN+rVV10 saddles in our DFT code, 2 runs (96 atoms): 2,059 to 4,001 s each on 16 vCPUs (AMD EPYC, Intel Xeon 6975P-C).", "r²SCAN+rVV10 single points in our DFT code, with a search for lower electronic states and Bader charges (96 atoms): 615 s on 16 vCPUs (Intel Xeon).", "the phases, bands and saddle relaxed again in r²SCAN, in our DFT code, with steps from PET-MAD (96 atoms): 765 s on 8 vCPUs (Intel Xeon).", "r²SCAN single points in our DFT code, with a search for lower electronic states (96 atoms): 330 s on 16 vCPUs (Intel Xeon).", "the phases, bands and saddle relaxed again in PBEsol, in our DFT code, with steps from PET-MAD (96 atoms): 945 s on 8 vCPUs (Intel Xeon).", "PBEsol single points in our DFT code, with a search for lower electronic states (96 atoms): 36 s on 16 vCPUs (AMD EPYC).", "the phases, bands and saddle relaxed again in LDA, in our DFT code, with steps from PET-MAD (96 atoms): 472 s on 8 vCPUs (AMD EPYC).", "LDA single points in our DFT code, with a search for lower electronic states (96 atoms): 34 s on 16 vCPUs (AMD EPYC).", "HSE06 single points in our DFT code, with a search for lower electronic states (96 atoms): 2,416 s on 16 vCPUs (Intel Xeon).", "r²SCAN+rVV10 single points in our DFT code, with a search for lower electronic states and Berry phases (96 atoms): 2,079 s on 16 vCPUs (Intel Xeon).", "r²SCAN single points in our DFT code, with a search for lower electronic states and Berry phases (96 atoms): 941 s on 16 vCPUs (Intel Xeon).", "PBEsol single points in our DFT code, with a search for lower electronic states and Berry phases (96 atoms): 69 s on 16 vCPUs (AMD EPYC).", "LDA single points in our DFT code, with a search for lower electronic states and Berry phases (96 atoms): 56 s on 16 vCPUs (AMD EPYC)."]}